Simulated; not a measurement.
{"formula": "Ga4Sb3As", "space_group": "P-43m", "property": "point defect", "of": {"defect": "interstitial H"}, "method": {"name": "r²SCAN+rVV10 supercell at one k-point, searched from several starting structures in PBEsol, corrected for its size, and set against HSE06's band edges", "program": "VASP 6.6.1, with our DFT code for the band edges and the permittivity, and pydefect 0.10.1 for the correction", "known_error": "Hydrogen's levels were 0.07 eV from measured ones on average in eight semiconductors; formation energies were 0.5 eV off for Schottky and Frenkel pairs, nearly all in halides, and a like calculation of neutral oxygen vacancies was 0.8 eV off."}, "notes": ["H₂ is taken as no richer than at 1000 K and 1 bar, and all else is at 0 K.", "The remaining notes are on the crystal's structure and ground state.", "With spin–orbit coupling a gap in r²SCAN+rVV10 is usually too narrow, so it needn't be nearer the real one than the gap without."], "caution": "Some of these results are doubtful; see the notes after them.", "structure": {"cell": {"a": 5.993}, "sites": [["Ga", "4e", 0.241, 0.241, 0.241], ["Sb", "3c", 0, 0.5, 0.5], ["As", "1a", 0, 0, 0]], "relaxed_in": "r²SCAN+rVV10", "starting_structure": "an ordered model of a disordered alloy, made by putting other elements into a structure from the Materials Project or the Crystallography Open Database and relaxing it with the learned potential PET-OMat"}, "values": {"host_band_gap_eV": 0.47, "stable_charges": [1, -1], "further_charges_may_be_stable": true, "transition_levels": [{"charges": "+1/-1", "above_valence_band_eV": 0.45, "below_conduction_band_eV": 0.01}], "formation_energy_with_fermi_level_at_valence_band_top_eV": {"+1": 1.58, "-1": 2.49}, "formation_energy_with_fermi_level_in_mid_gap_eV": 1.82, "growth_for_these_energies": {"favours_the_defect": "most", "chemical_potentials_from_elements_at_0_K_eV": {"H": -0.71}, "in_equilibrium_with": ["H₂ gas at 1000 K and 1 bar"]}}, "ground_state": {"method": "r²SCAN+rVV10", "program": "our DFT code", "energy_above_hull_meV_per_atom": 24, "magnetic_order": "none"}, "notes_on_the_results": {"notes": ["Charges from +1 to −1 were calculated, in a supercell of 48 atoms whose images lie 10.4 Å apart. There, at one mean-value k-point, away from Γ, VASP relaxed twelve defect structures with PBEsol, and then, with r²SCAN+rVV10, the best at each charge that the defect held. A relaxation stops, often at its first step in the second functional, once it is predicted to gain under 4 meV more in the first or 8 meV in the second, and that gain is counted. One that runs out of steps may have up to 50 meV left. The size correction (after Kumagai and Oba) uses a static permittivity of 14.5, from our DFT code's perturbation theory with r²SCAN. That functional gives this crystal a direct gap of only 0.37 eV, so the permittivity is a rough one, from a coarse k-mesh that avoids the points of high symmetry.", "Aligned by the mean electrostatic potential, HSE06's valence-band top lies 0.14 eV below r²SCAN+rVV10's, and its conduction-band bottom 0.23 eV above r²SCAN+rVV10's, whose gap is 0.10 eV with the supercell's settings. Spin–orbit coupling is left out, and may narrow that gap by up to a few tenths of an eV. Unless it is said below, a deep level stays put while those edges move, so its depth changes by that edge's shift.", "The level (+1/−1) takes more than one electron at once, but there the charge 0 lies 0.01 eV higher by a hydrogen-like estimate, so near that a negative U isn't shown.", "At a charge of +1, it has 1 As at 1.53 Å. At a charge of −1, it has 1 Ga at 1.61 Å, and one Ga atom has moved 1.2 Å towards it.", "The level (+1/−1) lies inside r²SCAN's own conduction band, and would leave the gap if it moved with that edge to HSE06's. The level (+1/−1) lies so near the conduction-band bottom that the charge −1 may not be stable. Only its likeliest places were calculated, so a lower one may have been missed. Only the nearest neighbours are listed, so longer bonds may be left out.", "The remaining notes are on the crystal's structure and ground state.", "In r²SCAN+rVV10, a gap as narrow as this crystal's is often half the real one, or less."]}, "run_times": {"this_property": ["Our DFT code, r²SCAN single point, 2 runs (8 atoms): 6 s (54 k-points) and 9 s (256 k-points) on 4 vCPUs (AMD EPYC).", "Our DFT code, r²SCAN single point with band energies, 4 runs (8 atoms): from 7 s (108 k-points, bands at 3 k-points) to 15 s (108 k-points, bands at 51 k-points) on 4 vCPUs (AMD EPYC), summing to 39 s.", "Our DFT code, HSE06 single point with band energies, 2 runs (8 atoms, 5×5×5 k-mesh): 58 s (bands at 3 k-points) and 59 s (bands at 1 k-point) on 16 vCPUs (AMD EPYC).", "Our DFT code, r²SCAN DFPT permittivity and Born charges with their ground state (8 atoms, 54 k-points): 1.9 min on 4 vCPUs (AMD EPYC).", "Our DFT code, r²SCAN DFPT Γ-point phonons with their ground state (8 atoms, 54 k-points): 10 min on 4 vCPUs (AMD EPYC).", "pydefect, finite-size charge corrections, 12 runs: 2 s each on 4 vCPUs (Intel Xeon), summing to 24 s.", "Its runs, timed or not, include those on the perfect crystal, and any on an element, but not those behind its hull of competing phases."]}}